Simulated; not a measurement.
{"formula": "Li2SrSnS4", "space_group": "I-42m", "property": "Mössbauer parameters", "of": {"nucleus": "119Sn"}, "method": {"name": "r²SCAN", "program": "dft", "known_error": "In our tests its isomer shifts missed 27 measured ones by 0.12 mm/s on average, and its splittings were typically a quarter off, and too large for tin(II)."}, "notes": ["The parameters are for atoms at rest. Velocities are for the γ ray of 23.87 keV. The splitting has the sign of eQVzz, for the excited level's tabulated quadrupole moment Q of −132 mb (Stone, IAEA, INDC(NDS)-0833, 2021).", "The isomer shift is against CaSnO₃ or SnO₂, from the density at the nucleus by a straight line that is fitted to the measured shifts of 27 sites. How well it ranks similar crystals hasn't been tested.", "Spin–orbit coupling is left out, which can move the gradients at and beside Sn. In our tests it moved some heavy elements' by next to nothing, and Bi's in Bi₂Se₃ by over half.", "The remaining notes are on the crystal's structure and ground state.", "The gap in r²SCAN is typically 20 to 30% too narrow, by our tests."], "structure": {"cell": {"a": 6.693, "c": 8.011}, "sites": [["Li", "4d", 0, 0.5, 0.25], ["Sr", "2a", 0, 0, 0], ["Sn", "2b", 0, 0, 0.5], ["S", "8i", 0.2074, 0.2074, 0.3289]], "relaxed_in": "r²SCAN", "starting_structure": "a measured one from the Crystallography Open Database"}, "values": {"sites": {"Sn": {"isomer_shift_mm_per_s": 1.29, "quadrupole_splitting_mm_per_s": -0.04, "Vzz_1e21_V_per_m2": 0.54, "asymmetry": 0, "Vzz_axis": "along c"}}}, "ground_state": {"method": "r²SCAN", "program": "dft", "energy_above_hull_meV_per_atom": 0, "magnetic_order": "none"}, "notes_on_the_results": {"notes": ["By Löwdin's projections, Sn's valence shell holds 1.13 s and 1.99 p electrons, of which the p orbital along the axis of Vzz holds 0.66 electrons, and the two across it 0.66 each on average. These counts move charge from anions to cations, so they compare only between sites with like neighbours, and to about 0.03 electron. In our tests an imbalance of under 0.2 electron followed the gradient poorly. In a few test crystals an s electron was worth about +3.6 mm/s of shift, and a p electron −0.4."]}, "run_times": {"this_property": ["r²SCAN single point with electric field gradients (8 atoms, 6×6×6 k-mesh): 9 s on 4 vCPUs (AMD EPYC).", "r²SCAN single point (8 atoms, 6×6×6 k-mesh): 10 s on 4 vCPUs (AMD EPYC).", "Together these used 76 vCPU-seconds."]}}